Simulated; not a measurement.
{"formula": "HfTi4Ir", "space_group": "C2/m", "property": "plasma frequency and Fermi velocity", "method": {"name": "r²SCAN", "program": "The DFT code and BoltzTraP2 26.3.1", "known_error": "In our tests on 28 metals, its plasma frequencies missed the measured ones by 13% in the median and were mostly too high, most of all in the magnets Fe and FeSn, at 1.7 and 2.6 times the measured."}, "notes": ["BoltzTraP2 interpolated the bands from 1482 irreducible k-points. The sums over the Fermi surface are at 300 K, without spin–orbit coupling. The plasma frequency is Drude's, unscreened. All electrons are taken to have one mean free path λ, which isn't calculated. Correlations that make electrons heavier are left out.", "These are the figures of the magnetic order that is given, and can change much with that order."], "caution": "The crystal's structure or ground state is in some doubt; see the notes after the results.", "values": {"plasma_frequency_eV": 3.11, "rms_fermi_velocity_1e5_m_per_s": 2.87, "resistivity_times_mean_free_path_1e-16_ohm_m2": 16.1, "lowest_plasma_frequency_eV": 2.65, "highest_plasma_frequency_eV": 3.41, "resistivity_times_mean_free_path_along_best_axis_1e-16_ohm_m2": 13.6, "resistivity_times_mean_free_path_along_worst_axis_1e-16_ohm_m2": 24.2}, "structure": {"cell": {"a": 9.764, "b": 4.545, "c": 5.52, "beta": 123.05}, "sites": [["Hf", "2a", 0, 0, 0], ["Ti", "4i", 0.3008, 0, 0.6547], ["Ti", "4i", 0.3437, 0, 0.1826], ["Ir", "2c", 0, 0, 0.5]], "relaxed_in": "r²SCAN", "starting_structure": "a calculated one from the Alexandria database"}, "ground_state": {"method": "r²SCAN", "program": "dft", "energy_above_hull_meV_per_atom": 19, "magnetic_order": "antiferromagnetic", "kind_of_order_is_decided_in_this_method": false}, "notes_on_the_results": {"notes": ["The plasma frequency is 3.41 eV along b, 3.23 at 14° from c and 2.65 at 14° from the normal to the bc plane, with a root mean square of 3.11. On their own k-mesh, these sums have 0.77 states per eV and atom at the Fermi level.", "The resistivity times λ is 13.6 × 10⁻¹⁶ Ω m² at 4° from c, 14.0 along b and 24.2 at 4° from the normal to the bc plane, with a harmonic mean of 16.1.", "The remaining notes are on the crystal's structure and ground state.", "The magnetic order is undecided, since the lowest states are too close to rank with confidence. DFT often gives a metal weak moments that the real one lacks, so this one's may not be real."]}, "run_times": {"this_property": ["r²SCAN single point with band energies, 6 runs (6 atoms, 864 k-points, spin-polarised): from 38 s (bands at 320 k-points) to 45 s (bands at 741 k-points) on 16 vCPUs (AMD EPYC), summing to 4.2 min.", "BoltzTraP2, band interpolation and Boltzmann transport, 3 runs (6 atoms): from 8 s (12 bands, 198 irreducible k-points) to 21 s (14 bands, 1,482 irreducible k-points) on 4 vCPUs (AMD EPYC), summing to 39 s.", "Together these used 70 vCPU-minutes."]}}